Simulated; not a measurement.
{"material": "amorphous Fe₆₀B₂₅Nb₁₅", "nominal_atomic_percent": {"B": 25.0, "Fe": 60.0, "Nb": 15.0}, "how_its_cells_were_made": "The learned potential PET-OMat-S 1.0 cooled 4 melts of about 100 atoms (starting temperature 2800 to 3200 K) at 77 to 88 K/ps, with its pressure corrected to DFT's, to 45% of their starting temperature, and then to 300 K in a few ps. VASP, in r²SCAN at one k-point, with collinear spin from a ferromagnetic start, then relaxed each glass's atoms and volume at 0 K. So fast a quench leaves more disorder than a real glass has, and the composition may really crystallise or unmix.", "cell": "Number 4 of 4. One cell's values scatter about the glass's.", "atoms_in_the_cell": {"B": 25, "Fe": 60, "Nb": 15}, "structure": {"method": "A learned potential's quench, relaxed in r²SCAN by VASP.", "cubic_cell_side_angstrom": 10.339, "positions_angstrom": {"B": [[2.45, 1.59, 4.76], [4.16, 8.71, 9.28], [0.15, 2.76, 2.81], [3.83, 8.88, 6.13], [8.85, 8.51, 1.66], [0.84, 0.71, 0.47], [3.42, 10.18, 2.11], [0.93, 8.82, 6.99], [0.26, 6.21, 5.08], [9.77, 2.02, 6.84], [6.17, 6.66, 6.72], [2.29, 3.93, 0.74], [7.35, 9.5, 7.8], [8.85, 0.91, 7.98], [8.08, 4.79, 4.15], [8.94, 6.4, 4.26], [7.48, 6.05, 10.2], [1.53, 5.7, 3.8], [1.06, 7.04, 0.82], [9.35, 1.48, 3.56], [9.47, 7.19, 8.48], [0.98, 9.06, 3.78], [3.9, 7.74, 3.25], [3.24, 4.44, 7.57], [6.47, 0.9, 10.04]], "Fe": [[6.41, 0.93, 7.88], [8.15, 5.97, 2.26], [2.54, 9.81, 0.11], [0.1, 7.2, 2.91], [8.63, 6.46, 6.33], [7.08, 1.11, 3.54], [2.03, 5.03, 5.84], [6.75, 6.2, 4.65], [6.11, 2.19, 5.64], [1.06, 0.01, 5.56], [9.39, 6.9, 0.25], [0.78, 8.14, 9.12], [4.43, 8.48, 1.14], [9.99, 4.29, 6.46], [4.77, 2.95, 7.55], [7.07, 7.75, 0.94], [2.25, 8.45, 2.27], [2.75, 1.73, 0.86], [9.32, 8.95, 7.42], [10.14, 4.6, 3.94], [5.56, 6.69, 2.56], [0.42, 5.0, 1.64], [6.1, 9.3, 9.67], [7.84, 2.83, 7.65], [8.64, 4.28, 0.06], [4.3, 3.41, 1.34], [7.42, 7.45, 8.53], [5.27, 9.45, 3.07], [4.89, 0.69, 1.05], [6.13, 4.9, 1.0], [3.19, 9.8, 4.27], [5.03, 7.73, 5.04], [5.79, 10.1, 5.32], [2.77, 2.87, 9.17], [9.32, 0.97, 1.5], [5.59, 2.75, 9.7], [7.23, 4.48, 6.15], [8.83, 5.29, 8.41], [5.33, 8.83, 7.52], [9.49, 9.77, 3.28], [4.22, 0.65, 9.08], [0.64, 6.74, 7.1], [3.86, 5.69, 4.12], [9.89, 8.29, 5.2], [8.31, 1.92, 9.9], [10.1, 3.09, 8.67], [3.8, 3.25, 5.32], [0.36, 9.1, 1.01], [3.9, 4.85, 9.65], [7.28, 8.32, 6.13], [2.7, 9.13, 7.84], [0.38, 2.31, 4.87], [7.12, 10.1, 1.48], [6.51, 2.23, 1.43], [4.88, 5.1, 6.12], [5.27, 6.87, 9.95], [0.5, 2.75, 0.67], [8.41, 2.85, 4.97], [2.78, 7.39, 9.96], [4.33, 1.53, 3.43]], "Nb": [[7.54, 8.37, 3.66], [3.67, 6.76, 7.55], [6.27, 4.97, 8.5], [3.03, 6.01, 1.67], [2.18, 7.63, 5.07], [3.8, 0.8, 6.51], [8.41, 3.35, 2.33], [2.31, 3.55, 3.2], [8.69, 9.61, 9.78], [1.4, 0.78, 2.8], [5.88, 3.94, 3.6], [0.81, 0.59, 8.5], [1.18, 5.24, 9.34], [8.44, 0.42, 5.69], [1.75, 2.69, 6.88]]}}, "density": {"method": "The volume that VASP's r²SCAN gave after the learned potential's quench.", "known_error": "Against 31 measured amorphous metals it was 3% high on average, and its root-mean-square error in a change was 9%.", "g_per_cm3": 7.53}}